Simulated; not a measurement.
{"formula": "CsTl2Br2Cl", "space_group": "I4/mmm", "property": "band gap", "method": {"name": "HSE06, without phonons or spin–orbit coupling, but for the values that name the coupling", "program": "dft", "known_error": "In our tests on ten halides of Tl or Pb, HSE06 without spin–orbit coupling missed the measured gap by 0.3 eV on average, either way."}, "notes": ["HSE06's band edges were sought on its k-mesh, at points where the ground state's bands lie at or near their edges, and where its own levels pointed to a narrower gap. So a place that symmetry doesn't fix is usually taken from those bands, and is only rough.", "The change that spin–orbit coupling makes to the gap is from HSE06 made self-consistent with it.", "In our tests on five halides of Tl or Pb, HSE06's gap with the coupling was 0.4 to 1.0 eV narrower than the measured one.", "Coordinates of k are in the reciprocal axes of the conventional cell."], "values": {"band_gap_eV": 3.53, "gap_type": "indirect, but nearly direct", "valence_top_at": "near k = (0.51, 0, 0.05)", "conduction_bottom_at": "zone-boundary point k = (0.5, 0, 0.5)", "least_direct_gap_eV": 3.55, "least_direct_gap_at": "near k = (0.51, 0, 0.17)", "band_gap_with_spin_orbit_eV": 3.24, "gap_type_with_spin_orbit": "direct, or nearly so", "least_direct_gap_with_spin_orbit_eV": 3.24}, "structure": {"cell": {"a": 4.735, "c": 20.169}, "sites": [["Cs", "2a", 0, 0, 0], ["Tl", "4e", 0, 0, 0.3358], ["Br", "4e", 0, 0, 0.1762], ["Cl", "2b", 0, 0, 0.5]], "relaxed_in": "r²SCAN+rVV10", "starting_structure": "a calculated one, made by putting other elements into a structure from the Materials Project or the Crystallography Open Database and relaxing it with the learned potential PET-OMat"}, "ground_state": {"method": "r²SCAN+rVV10", "program": "dft", "energy_above_hull_meV_per_atom": 46, "band_gap_eV": 3.07, "band_gap_with_spin_orbit_eV": 2.77, "magnetic_order": "none"}, "notes_on_the_results": {"notes": ["At their nearest, the two edges' k-points lie 0.14 Å⁻¹ apart."]}, "run_times": {"this_property": ["HSE06 single point with band energies, 2 runs (6 atoms, 25 k-points): 8 s (bands at 3 k-points) and 9 s (bands at 4 k-points) on 16 vCPUs (Intel Xeon).", "HSE06+SOC single point with band energies (6 atoms, 25 k-points, bands at 4 k-points): 57 s on 16 vCPUs (Intel Xeon).", "Together these used 20 vCPU-minutes."]}}